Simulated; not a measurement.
{"formula": "AgPdRhO4", "space_group": "Imma", "property": "Seebeck coefficient against doping and temperature", "of": {"carriers": "electrons"}, "method": {"name": "Boltzmann equation at a constant relaxation time, on HSE06's bands with spin–orbit coupling, as our own script fitted them to its levels and r²SCAN's", "program": "The DFT code and BoltzTraP2 26.3.1", "known_error": "In our tests on 16 doped crystals with gaps under 1 eV in r²SCAN, it missed 66 measured coefficients by 20 μV/K in the median, and nine in ten by under 70."}, "notes": ["BoltzTraP2 interpolated the bands from 180 k-points that symmetry leaves distinct, and misses further points near the edges by about 1 meV.", "Each mass is that of one parabolic band with as many electrons and the same conductivity or Seebeck coefficient. Those are of the electrons alone, and count the undoped crystal's own among them.", "The values without an axis are for grains of all orientations side by side.", "While one sign of carrier conducts, the coefficient depends on how the relaxation time changes with energy, and not on its length. The second set of values has scattering in proportion to the density of states, which in doped crystals missed measurements by more, nearly always falling short, and sometimes had the wrong sign.", "The highest power factor is sought among the dopings of 10¹⁷ to 10²¹ per cm³ that give the coefficient the carriers' own sign, and leave the Fermi level within 0.5 eV of the gap.", "Doping only moves the Fermi level in the static crystal's bands, which is crude at 10²¹ per cm³. Phonon drag and polarons are left out, and whether the crystal can be so doped or so heated isn't calculated.", "The remaining notes are on the crystal's structure and ground state.", "r²SCAN puts Cu's and Ag's filled d levels too high, so such a compound's gap is typically 0.8 to 1.5 eV too narrow, and can close."], "caution": "Some of these results are doubtful; see the notes after them.", "structure": {"cell": {"a": 6.246, "b": 6.291, "c": 8.769}, "sites": [["Ag", "4e", 0, 0.25, 0.6283], ["Pd", "4a", 0, 0, 0], ["Rh", "4c", 0.25, 0.25, 0.25], ["O", "8h", 0, 0.0427, 0.2299], ["O", "8i", 0.2096, 0.25, 0.0187]], "relaxed_in": "r²SCAN", "starting_structure": "a calculated one from the Alexandria database"}, "values": {"net_doping_per_cm3": [1e+18, 1e+19, 1e+20, 1e+21], "seebeck_coefficient_microvolt_per_K": {"300 K": [-468, -279, -154, -75], "600 K": [-649, -453, -273, -129], "900 K": [-689, -534, -342, -168]}, "seebeck_coefficient_with_scattering_by_density_of_states_microvolt_per_K": {"300 K": [-382, -192, -28, -1], "600 K": [-504, -308, -124, -16], "900 K": [-581, -394, -203, -55]}, "seebeck_coefficient_by_axis_microvolt_per_K": {"a": {"300 K": [-472, -283, -160, -88], "600 K": [-664, -468, -289, -144], "900 K": [-720, -549, -356, -178]}, "b": {"300 K": [-480, -293, -175, -71], "600 K": [-662, -466, -283, -124], "900 K": [-686, -538, -344, -165]}, "c": {"300 K": [-456, -265, -129, -55], "600 K": [-613, -417, -238, -105], "900 K": [-641, -504, -312, -147]}}, "conductivity_over_relaxation_time_1e18_per_ohm_m_s": {"300 K": [0.041, 0.4, 3.6, 24], "600 K": [0.029, 0.29, 2.7, 20], "900 K": [0.023, 0.21, 2.0, 17]}, "conductivity_over_relaxation_time_by_axis_1e18_per_ohm_m_s": {"a": {"300 K": [0.045, 0.45, 4.1, 31], "600 K": [0.035, 0.35, 3.3, 27], "900 K": [0.03, 0.27, 2.6, 23]}, "b": {"300 K": [0.033, 0.33, 3.2, 26], "600 K": [0.027, 0.27, 2.6, 20], "900 K": [0.022, 0.2, 2.0, 16]}, "c": {"300 K": [0.044, 0.43, 3.5, 16], "600 K": [0.025, 0.25, 2.2, 13], "900 K": [0.017, 0.16, 1.5, 11]}}, "undoped_seebeck_coefficient_microvolt_per_K": {"600 K": -652, "900 K": -427}, "undoped_seebeck_coefficient_with_scattering_by_density_of_states_microvolt_per_K": {"600 K": -977, "900 K": -639}, "undoped_seebeck_coefficient_by_axis_microvolt_per_K": {"a": {"600 K": -890, "900 K": -593}, "b": {"600 K": -621, "900 K": -371}, "c": {"600 K": -423, "900 K": -264}}, "undoped_conductivity_over_relaxation_time_1e18_per_ohm_m_s": {"600 K": 8.3e-05, "900 K": 0.0078}, "undoped_conductivity_over_relaxation_time_by_axis_1e18_per_ohm_m_s": {"a": {"600 K": 8.9e-05, "900 K": 0.0091}, "b": {"600 K": 7.9e-05, "900 K": 0.0078}, "c": {"600 K": 8.2e-05, "900 K": 0.0066}}, "undoped_carriers_of_each_sign_per_cm3": {"600 K": 2300000000000000.0, "900 K": 2.9e+17}, "fermi_level_above_the_conduction_band_bottom_eV": {"300 K": [-0.07, 0.0, 0.08, 0.21], "600 K": [-0.23, -0.11, 0.02, 0.18], "900 K": [-0.42, -0.25, -0.07, 0.14]}, "conductivity_mass_in_electron_masses": {"300 K": [0.69, 0.7, 0.78, 1.2], "600 K": [0.97, 0.98, 1.0, 1.4], "900 K": [1.3, 1.3, 1.4, 1.7]}, "seebeck_mass_in_electron_masses": {"300 K": [0.82, 0.86, 1.4, 2.6], "600 K": [1.7, 1.7, 1.9, 2.5], "900 K": [2.1, 2.1, 2.2, 2.4]}, "highest_power_factor_over_relaxation_time_1e10_W_per_m_K2_s": {"300 K": 15, "600 K": 34, "900 K": 47}, "doping_at_that_power_factor_per_cm3": {"300 K": 5e+20, "600 K": 7e+20, "900 K": 1e+21}, "seebeck_coefficient_at_that_power_factor_microvolt_per_K": {"300 K": -102, "600 K": -147, "900 K": -170}, "gap_of_these_bands_eV": 1.21}, "ground_state": {"method": "r²SCAN", "program": "dft", "energy_above_hull_meV_per_atom": 43, "magnetic_order": "none"}, "notes_on_the_results": {"notes": ["The bands are r²SCAN's, corrected by a fit to HSE06's own levels at 50 k-points. Near the edges the fit misses a point that is left out of it by about 9 meV, on average.", "The bands have a gap of 1.21 eV, against a gap of 0.27 eV in r²SCAN with spin–orbit coupling.", "Within 0.3 eV of their bottom, the conduction bands have minima at the zone-boundary point k = (0, 0, 1) (one valley) and at a point near k = (0.44, 0.36, 0) (4 valleys, 0.12 eV higher). Here k is in the reciprocal axes of the conventional cell. Near the valence band's top the fit misses one of HSE06's own levels by 29 meV. Valleys with a barrier of under 15 meV between them count as one.", "The undoped crystal's own electrons and holes change the coefficient by 10 μV/K or more up to 10¹⁸ per cm³ at 900 K, and the second set's often at heavier doping and lower temperature too. Those values hang on the gap, and on giving electrons and holes the same relaxation time.", "The undoped values hang on the gap, and the coefficient above all on the assumption that electrons and holes have the same relaxation time. At 600 K they hold only for a perfect crystal, since a real one's defects can outnumber so few carriers. At 600 K the coefficient can be tens of μV/K off, since the sums count no state over 18 kT from the Fermi level. At 300 K the gap is too wide for the sums to give them."]}, "run_times": {"this_property": ["r²SCAN+SOC single point with band energies, 7 runs (14 atoms, 5×5×5 k-mesh): from 12 s (bands at 9 k-points) to 26 s (bands at 61 k-points) on 16 vCPUs (Intel Xeon), summing to 2.4 min.", "Gaussian-process model of a hybrid's correction to the bands, 4 runs: 2 s each on 4 vCPUs (AMD EPYC), summing to 8 s.", "HSE06+SOC single point with band energies, 4 runs (14 atoms, 3×3×3 k-mesh, light settings): from 84 s to 3.5 min (both of those: bands at 12 k-points) on 16 vCPUs (Intel Xeon), summing to 8.7 min.", "BoltzTraP2, band interpolation and Boltzmann transport (14 atoms, 12 bands, 180 irreducible k-points): 8 s on 4 vCPUs (AMD EPYC).", "BoltzTraP2, band interpolation and search for valleys (14 atoms, 12 bands, 180 irreducible k-points): 3 s on 4 vCPUs (AMD EPYC).", "Together these used 3.0 vCPU-hours."]}}